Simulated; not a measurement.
{"formula": "Na4Np3ZrS8", "space_group": "R-3m", "property": "electric field gradients and quadrupole couplings", "method": {"name": "r²SCAN", "program": "dft", "known_error": "In our tests on 74 crystals, none a known magnet or with a U, 83 quadrupole couplings lay typically 10% from the measured ones, but small ones can be far off, and in four salts with nearly degenerate d orbitals Fe's Mössbauer splittings were mostly 1.6 to 3 times too large."}, "notes": ["The gradients are for atoms at rest. Vzz is the tensor's principal value of largest size. A coupling is the size of eQVzz/h, for the isotope's tabulated quadrupole moment Q (Stone, IAEA, INDC(NDS)-0833, 2021). A site's number counts its element's sites in the structure's order.", "Spin–orbit coupling is left out, which can move the gradients at and beside Np. In our tests it moved some heavy elements' by next to nothing, and Bi's in Bi₂Se₃ by over half.", "The gradients are those of the magnetic state, whose order, uneven filling of the orbitals or slight distortion can give a site a gradient or an asymmetry that the structure's symmetry forbids. Where it makes a site's atoms differ, the largest is given. An NQR line leaves out the hyperfine field of that order, which would split it.", "The remaining notes are on the crystal's structure and ground state.", "A partly filled 5f shell has several states in r²SCAN, and a calculation can end in one that is up to 0.1 eV per atom above the lowest, with another gap and another ranking of the magnetic orders. In our tests, r²SCAN's volumes for metals with moments on uranium, plutonium or americium ran from 6% too small to 15% too large.", "The ground state's moments on neptunium are the spins alone, without the orbital moments that spin–orbit coupling brings. The real moments on neptunium, and their order, may be quite different, and in many such metals they vanish.", "DFT can miss strong correlation in the 5f bands of neptunium, so the real states at the Fermi level may be quite different.", "r²SCAN can give a metal moments that are too large, or that the real one lacks, and can choose the wrong order."], "caution": "Some of these results are doubtful; see the notes after them.", "values": {"sites": {"Na1": {"Vzz_1e21_V_per_m2": -0.02}, "Na2": {"Vzz_1e21_V_per_m2": 0.17, "asymmetry": 0.98, "isotope": "23Na", "quadrupole_coupling_size_MHz": 0.435, "highest_NQR_line_MHz": 0.25}, "Np": {"Vzz_1e21_V_per_m2": null}, "Zr": {"Vzz_1e21_V_per_m2": -1.23, "asymmetry": 0.0, "isotope": "91Zr", "quadrupole_coupling_size_MHz": 5.23, "highest_NQR_line_MHz": 1.57}, "S1": {"Vzz_1e21_V_per_m2": 0.42, "asymmetry": 0.0, "isotope": "33S", "quadrupole_coupling_size_MHz": 0.708, "highest_NQR_line_MHz": 0.354}, "S2": {"Vzz_1e21_V_per_m2": 2.52, "asymmetry": 0.17, "isotope": "33S", "quadrupole_coupling_size_MHz": 4.23, "highest_NQR_line_MHz": 2.13}}}, "structure": {"cell": {"a": 7.99, "c": 19.908}, "sites": [["Na", "3a", 0, 0, 0], ["Na", "9e", 0.5, 0, 0], ["Np", "9d", 0.5, 0, 0.5], ["Zr", "3b", 0, 0, 0.5], ["S", "6c", 0, 0, 0.2457], ["S", "18h", 0.158, 0.842, 0.5762]], "relaxed_in": "r²SCAN", "starting_structure": "a calculated one from the Alexandria database"}, "ground_state": {"method": "r²SCAN", "program": "dft", "energy_above_hull_meV_per_atom": 23, "magnetic_order": "antiferromagnetic", "kind_of_order_is_decided_in_this_method": false}, "notes_on_the_results": {"notes": ["In 10²¹ V/m², Vzz comes out as +14.4 (asymmetry 0.13) at Np. That isn't given as a value, since the f shell may be partly filled, and this calculation can't be relied on for which of its orbitals are filled.", "At Zr, S1 and S2, a coarser mesh of k-points may change the gradient by up to a quarter, or by 0.04 × 10²¹ V/m² where it is small.", "At Na1 the asymmetry comes out as 0.00, with Vzz along c, and 23Na's coupling and highest NQR line as 0.062 and 0.031 MHz. Only Vzz is given as a value, and it shows only that the gradient is near zero, since in a metal so small a one may be mostly the k-mesh's noise.", "Where the asymmetry is near 1, Vzz's sign and axis say little.", "The remaining notes are on the crystal's structure and ground state.", "The magnetic order is undecided, since the lowest states are too close to rank with confidence.", "The Zr ions lie on a symmetry axis and, by a rough count from the net moment, may have their d level partly filled, and no run started from a Jahn–Teller distortion that alternates from ion to ion. So r²SCAN could have missed a gap that needs such a distortion, or an order of the orbitals or charges."]}, "run_times": {"this_property": ["r²SCAN single point with electric field gradients, 2 runs (32 atoms, spin-polarised): 5.7 min (108 k-points) and 9.1 min (196 k-points) on 16 vCPUs."]}}